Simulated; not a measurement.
{"formula": "AuScO2", "space_group": "R-3m", "property": "electronic permittivity and Born charges", "method": {"name": "HSE06 perturbation theory, with the ions held, on the structure from r²SCAN", "program": "dft", "known_error": "In our tests of HSE06 on 19 crystals without moments, the electronic permittivity was typically 2% from the measured one, and at worst 35% too low."}, "notes": ["The indices and the reflectance, at normal incidence, hold well below the gap and above the vibrations, and the polarisability is by Clausius and Mossotti's relation. A single permittivity is a mean over directions, and the single index and the reflectance follow from the mean electronic permittivity. The principal indices are listed lowest first, and the birefringence is their spread.", "Tensors have x along a and y in the plane of a and b, and a Born tensor is that of the atom at its site's listed position, with a row for each direction of the field.", "The structure's stability wasn't tested in HSE06.", "The values leave out spin–orbit coupling.", "The remaining notes are on the crystal's structure and ground state.", "In our tests on compounds of Rh, Ir, Pd, Pt or Au with oxygen or a halogen, the gap in r²SCAN was typically 30 to 50% narrower than HSE06's, which may itself be too wide.", "With spin–orbit coupling a gap in r²SCAN is usually too narrow, so it needn't be nearer the real one than the gap without."], "values": {"electronic_permittivity": 5.91, "refractive_index": 2.43, "principal_refractive_indices": [2.255, 2.515, 2.515], "birefringence": 0.26, "reflectance_below_the_gap": 0.174, "electronic_polarisability_Å3_per_formula_unit": 8.18, "electronic_permittivity_tensor": [[6.32, 0, 0], [0, 6.32, 0], [0, 0, 5.08]], "born_charges_e": [{"site": "Au", "mean": 0.79, "tensor": [[0.23, 0, 0], [0, 0.23, 0], [0, 0, 1.9]]}, {"site": "Sc", "mean": 4.02, "tensor": [[4.23, 0, 0], [0, 4.23, 0], [0, 0, 3.6]]}, {"site": "O", "mean": -2.4, "tensor": [[-2.23, 0, 0], [0, -2.23, 0], [0, 0, -2.75]]}]}, "structure": {"cell": {"a": 3.236, "c": 18.255}, "sites": [["Au", "3a", 0, 0, 0], ["Sc", "3b", 0, 0, 0.5], ["O", "6c", 0, 0, 0.112]], "relaxed_in": "r²SCAN", "starting_structure": "a calculated one from the Open Quantum Materials Database"}, "ground_state": {"method": "r²SCAN", "program": "dft", "energy_above_hull_meV_per_atom": 18, "magnetic_order": "none"}, "run_times": {"this_property": ["HSE06 single point (4 atoms, 100 k-points): 4 s on 16 vCPUs (AMD EPYC).", "HSE06 DFPT permittivity and Born charges with their ground state (4 atoms, 100 k-points, further k-points of its own for the field's response): 30 s on 16 vCPUs (Intel Xeon).", "Together these used 9.1 vCPU-minutes."]}}